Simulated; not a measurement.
{"formula": "RuIn3", "space_group": "P4_2/mnm", "property": "the elastic constants, and the bulk, shear and Young's moduli, in a hybrid", "method": {"name": "small strains in a hybrid, starting from the crystal as relaxed in r²SCANh", "program": "dft", "run_in": "r²SCANh", "as_run": ["The DFT code strained the relaxed crystal in r²SCANh. Its stresses are corrected for a coarse k-mesh by runs of r²SCAN."], "in_general": "The crystal is strained slightly along each independent direction, in the hybrid that relaxed it and its own magnetic order. Each cell's atoms are relaxed on a coarse k-mesh, and r²SCAN's change of stress on a fine one corrects for that, except in a magnetic or correlated insulator, or where a strain nearly closes r²SCAN's gap. The moduli are Hill's means at 0 K. The DFT code relaxes the crystal and each strained cell's atoms, and gives the stresses. Our own scripts combine them and fit the constants."}, "notes": ["The DFT code strained the relaxed crystal in r²SCANh. Its stresses are corrected for a coarse k-mesh by runs of r²SCAN."], "structure": {"cell": {"a": 7.002, "c": 7.27}, "sites": [["Ru", "4f", 0.1562, 0.1562, 0], ["In", "4c", 0, 0.5, 0], ["In", "8j", 0.3451, 0.3451, 0.2638]], "relaxed_in": "r²SCANh", "starting_structure": "a calculated one from the Materials Project"}, "values": {"bulk_modulus_in_GPa": 98, "shear_modulus_in_GPa": 57, "Young's_modulus_in_GPa": 143}, "notes_on_the_results": {"notes": ["Elastic constants in GPa (atoms relaxed under strains of about 1%, x along a and y in the plane of a and b): C₁₁ = 174, C₁₂ = 64.9, C₁₃ = 71.9, C₃₃ = 127, C₄₄ = 70.4, C₆₆ = 66.8.", "A polycrystal, by Hill's mean: bulk modulus 98.3 GPa, shear modulus 57.0 GPa, Young's modulus 143 GPa, Poisson's ratio 0.26.", "Held at r²SCANh's lattice and not its own, and with its atoms relaxed, r²SCAN gives a bulk modulus of 98.8 GPa and a shear modulus of 54.9 GPa."]}, "run_times": {"this_calculation": ["r²SCAN relaxation in a fixed cell for the elastic constants, 5 runs (16 atoms, 150 k-points): from 16 s to 39 s (both of those: 3 steps) on 16 vCPUs (AMD EPYC), summing to 2.0 min.", "r²SCANh relaxation in a fixed cell for the elastic constants, 4 runs (16 atoms, 8 k-points, 3 steps): 17 to 23 s each on 16 vCPUs (AMD EPYC), summing to 79 s.", "r²SCAN single point for the elastic constants, 6 runs (16 atoms): from 5 s (8 k-points) to 17 s (150 k-points) on 4 vCPUs (AMD EPYC), summing to 54 s.", "r²SCAN single point for the elastic constants, 2 runs (16 atoms, 150 k-points): 9 to 14 s each on 16 vCPUs.", "Together these used 63 vCPU-minutes."]}}